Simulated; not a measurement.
{"title": "H₂O breaking the Si–N back bond (to *N) of (*N)₂(*NH)Si(OH), with a neighbouring group of the surface as the proton's relay, on amorphous Si₃N₄ with 4.3 NH₂ and 4.3 NH per nm², at site 2", "sort": "cleavage of a back bond", "process": "chemical etching, by neutral molecules or atoms in a vacuum, with no ions, light or solvent", "equation": "(*N)₂(*NH)Si(OH) + H₂O(g) → (*N)(*NH)Si(OH)₂ + *NH", "notation": "A star marks an atom that is bound to the rest of the solid, a dot a dangling bond, and (g) one molecule or atom in the gas.", "surface": "amorphous Si₃N₄ with 4.3 NH₂ and 4.3 NH per nm². On the reacting Si atom, OH took the place of NH₂. The values are those of this slab's site 2 alone, and a glass's other sites can differ widely, even with the same formula.", "molecules": ["H₂O, water"], "series": [{"series": "A molecule breaks one of a surface atom's bonds (the etchant: H₂O; the surface: amorphous Si₃N₄ with 4.3 NH₂ and 4.3 NH per nm²; the site: 2; the bond: to *N (a back bond); the atom's end groups: (OH); the atom's bonds to the solid: 3)", "what_changes": "the proton's relay", "here": "a group of the surface"}, {"series": "A molecule breaks one of a surface atom's bonds (the etchant: H₂O; the proton's relay: a group of the surface; the surface: amorphous Si₃N₄ with 4.3 NH₂ and 4.3 NH per nm²; the site: 2; the atom's end groups: (OH); the atom's bonds to the solid: 3; the kind of bond: one to the solid)", "what_changes": "the bond", "here": "to *N (a back bond)"}, {"series": "A molecule breaks one of a surface atom's bonds (the etchant: H₂O; the proton's relay: a group of the surface; the atom's end groups: (OH); the atom's bonds to the solid: 3; the kind of bond: one to the solid)", "what_changes": "the surface and its site, and where an atom has unlike bonds the one that breaks", "here": "amorphous Si₃N₄ with 4.3 NH₂ and 4.3 NH per nm²; site 2; (*N)₂(*NH)Si(OH); bond to *N (a back bond)"}, {"series": "A molecule breaks one of a surface atom's bonds (the etchant: H₂O; the proton's relay: a group of the surface; the surface: amorphous Si₃N₄ with 4.3 NH₂ and 4.3 NH per nm²; the site: 2; the atom's end groups at first: (OH); the kind of bond: one to the solid; the earlier steps' gas: H₂O)", "what_changes": "the number of earlier steps on that atom, and where an atom has unlike bonds the one that breaks", "here": "0, (*N)₂(*NH)Si(OH), bond to *N (a back bond)"}], "method": {"slab": "The slab was cut from a glass that learned NEP potentials quenched from the melt, and that r²SCAN+rVV10 relaxed to zero stress. Its lower part is held, and the cut bonds there are capped with H. The learned PET-MAD-S 1.6 annealed both the glass and the slab's top, and r²SCAN+rVV10 then chose among several forms. For this record DFT relaxed all but the 39 held atoms of the slab's 104 (Si₃₁N₄₅H₂₇O), in a periodic cell of 10.73 by 10.87 Å at 87° (1.16 nm²) that is 25 Å high. The cell's sides and the held atoms' places were set beforehand, with our DFT code, another plane-wave PAW code.", "dft": "Plane-wave PAW DFT in VASP 6.6.1, with a cutoff of 500 eV, the Γ point alone, Gaussian smearing of 0.01 eV and a dipole correction. Each gas is one molecule in a box, at the same cutoff. The PAW datasets are VASP's H_GW, N_GW_new, O_GW_new and Si, whose projectors are applied in real space on slabs. Structures were converged on r²SCAN+rVV10's own forces, to 0.03 eV/Å unless a doubt says otherwise, by our optimiser, in which a learned potential only chooses the next point. Each energy is then a single point from a fresh start, with its total moment held at a whole number. Where a closed shell on a slab had orbitals that polarise easily, or a narrow gap, a start with opposed moments was tried too, and a triplet if that won, if the gap was narrow or, in r²SCAN+rVV10, if one atom had filled and empty levels close together. A molecule with a small gap was tried at other total moments. Other methods began from r²SCAN+rVV10's moments, and on a slab kept an open shell's total. The lowest state is given, and that search can miss a lower one. The values in HSE06-D3(BJ), rev-vdW-DF2 and RPBE are such single points on r²SCAN+rVV10's structures, and not those methods' own minima or saddles. RPBE has no dispersion term, so can put a state that dispersion binds, as it does a large adsorbed molecule, far too high. Short launches in RPBE start each run, seed its spins, and print the charges of r²SCAN+rVV10's orbitals, which they then hold still. Their energies and forces, of which VASP can warn, aren't used. HSE06's exact exchange is on VASP's coarser grid (PRECFOCK = Fast), which by an estimate puts about 1% of such cases off by 0.02 to 0.05 eV, or over 10% of a small value.", "search": "Paths were searched with the potential PET-MAD (PET-MAD-S 1.6, learned from r²SCAN without spin), with D3(BJ) added. From 3 choices of reacting atoms it relaxed 190 poses with the bonds half made, tried to climb from 19 of them to saddles, and drove the bonds from 42 other starts, and found 5 paths, repeats included. 3 of the lowest paths were then tried in DFT. The record gives one that runs downhill from the gas if there is one, and otherwise the lowest, preferring those without side reactions. Each saddle has a negative curvature in DFT, and was followed down on both sides. A lower path, or another reaction altogether, may exist. Any barrier between the gas and the path's start wasn't searched for in DFT. Beside those counts, a second search from 31 new starts, with another learned potential, offered DFT one further path. The path that is given came from it. The lowest product was also sought by a second search, from new starts. Paths were only sought at the bonds that have a relay nearby, but products at any of the site's like bonds.", "zero_point_terms": "They are harmonic, from the vibrations of 15 atoms at and around the reacting bonds, with all the others held. DFT's are from central differences of 0.03 Å, which soften the turning of an X–H, so that a free H₂'s or HF's reads up to about 200i cm⁻¹. "}, "known_errors": ["Where 17 saddles from the same search were set against experiments, mostly for small molecules on silicon and metals, r²SCAN+rVV10's energy from the gas was off by 0.38 eV on average (70% of their mean size), and too low in 16. Against seven measured activation energies of eliminations from silanes, halodisilanes and germanes in the gas, r²SCAN+rVV10 with zero-point terms was off by 0.18 eV on average (8%), and missed our mark on the changes between like reactions (0.28 eV off, or about 100% of their mean size). On those molecules ωB97M-V (7%) and CCSD(T) (5%) met our marks. The highest step of one atom's removal didn't predict the measured activation energies of eight whole etches of Si and SiO₂, and missed our mark. Three of those, all by halogens or their atoms, had a stage for which no path to a stable product was found, and the other five were off by 0.8 eV on average (about 80%). These checks, and any counts of repeated searches, are from calculations in our DFT code, another code. The quickest 26 of 28 steps that were searched afresh in both codes had the same sort of outcome, though in one a search found only a part of the path. Their r²SCAN+rVV10 barriers and other energies differed by a mean 0.018 eV (under 2%), and by at most 0.05 eV but for two reaction energies (0.13 and 0.28 eV), whose searches probably found different products. The other 2 weren't compared.", "In a random 44 steps with a whole barrier, a harder search from another seed moved that by a mean 0.04 eV (3%), and lowered no highest saddle by over 0.05 eV, but in two it found only a barrier 0.3 or 0.5 eV (5 or 48%) higher. Of eight with a partial or stray path, it lowered one by 1.05 eV (75% of those barriers' mean). Of 11 with no barrier, it gave a saddle in one. ", "Energies are electronic ones, extrapolated to no smearing, with no zero-point, thermal or entropy terms and no spin–orbit coupling. They hold for this slab and coverage, and the slab's size wasn't varied for this case."], "doubts": ["This is one patch of 1.2 nm² of one glass, whose sites differ from each other and from other patches'. Its top has tetrahedra that share an edge, which may be unusually reactive.", "Some of these results are doubtful; see the notes after them."], "reacting_bonds": {"mechanism_searched": "The reacting Si atom gains OH, and the N atom from which it parts gains H. The proton goes by way of a neighbouring group of the surface, which takes it and gives up one of its own.", "site_and_mechanism": "by a relay", "bonds_to_form": ["Si62–O105", "N91–H106", "N48–H92"], "bonds_to_break": ["O105–H106", "N91–H92", "Si62–N48"]}, "outcome": "Two saddles were found on the path.", "values": [{"quantity": "barrier", "definition": "The energy of saddle 1 less that of the adsorbed complex. It's the path's largest rise from a minimum to a later saddle. The path itself starts 0.49 eV above the latter, and no barrier between those two was calculated.", "eV": {"r²SCAN+rVV10": 1.63, "HSE06-D3(BJ)": 1.73, "rev-vdW-DF2": 1.56, "RPBE": 1.7}, "agreement": "The slab's 3 methods with dispersion span 0.17 eV, or 10% of r²SCAN+rVV10's value.", "zero_point_term_to_add_eV": {"r²SCAN+rVV10": -0.03}}, {"quantity": "saddle's energy from the gas", "definition": "The energy of saddle 1 less that of the reactants apart. It's negative where the saddle lies below the gas's level.", "eV": {"r²SCAN+rVV10": 0.92, "HSE06-D3(BJ)": 1.05, "rev-vdW-DF2": 0.91, "RPBE": 1.47}, "agreement": "The slab's 3 methods with dispersion agree on the sign, and span 0.14 eV, or 15% of r²SCAN+rVV10's value. RPBE, without dispersion, has the same sign as r²SCAN+rVV10.", "zero_point_term_to_add_eV": {"r²SCAN+rVV10": 0.06}}, {"quantity": "reverse barrier", "definition": "The energy of saddle 1 less that of the path's end. It's the largest such rise on the way back from the path's end.", "eV": {"r²SCAN+rVV10": 2.86, "HSE06-D3(BJ)": 2.9, "rev-vdW-DF2": 2.54, "RPBE": 2.79}, "agreement": "The slab's 3 methods with dispersion span 0.36 eV, or 13% of r²SCAN+rVV10's value.", "zero_point_term_to_add_eV": {"r²SCAN+rVV10": -0.07}}, {"quantity": "adsorption energy", "definition": "The energy of the adsorbed complex less that of the reactants apart. It's negative where the gas binds, before it reacts. Only places near the reacting sites were searched.", "eV": {"r²SCAN+rVV10": -0.71, "HSE06-D3(BJ)": -0.68, "rev-vdW-DF2": -0.66, "RPBE": -0.23}, "agreement": "The slab's 3 methods with dispersion agree on the sign, and span 0.05 eV, or 7% of r²SCAN+rVV10's value. RPBE, without dispersion, has the same sign as r²SCAN+rVV10.", "zero_point_term_to_add_eV": {"r²SCAN+rVV10": 0.09}}, {"quantity": "reaction energy", "definition": "The energy of the path's end less that of the reactants apart. It's negative where the step releases energy. The product is the minimum in which this path ends, and may not be the lowest.", "eV": {"r²SCAN+rVV10": -1.94, "HSE06-D3(BJ)": -1.85, "rev-vdW-DF2": -1.64, "RPBE": -1.32}, "agreement": "The slab's 3 methods with dispersion agree on the sign, and span 0.30 eV, or 15% of r²SCAN+rVV10's value. RPBE, without dispersion, has the same sign as r²SCAN+rVV10.", "zero_point_term_to_add_eV": {"r²SCAN+rVV10": 0.13}}], "rate_constants": {"about": "log₁₀ of rates in s⁻¹ over one saddle at one site, by harmonic transition-state theory. Each takes its method's energies, and r²SCAN+rVV10's quantum vibrations of the atoms that the zero-point terms cover, with those under 50 cm⁻¹ raised to that. The spread is that of the methods with dispersion. It isn't the whole error, since tunnelling, other paths, anharmonic motion and the other atoms' entropy are left out. None is given where a barrier is too low for the theory, or from a molecule that the method binds by under 3kT. They haven't been checked against measurements, and aren't rates of growth or etching.", "tables": [{"of": "From the gas over saddle 1. It's for a free site and an ideal gas at 1 Torr, and holds while adsorbed molecules mostly desorb again. None is given where they would mostly fill the site.", "rates": [{"celsius": 25, "log10_per_second": {"r²SCAN+rVV10": null, "HSE06-D3(BJ)": null, "rev-vdW-DF2": -14.2, "RPBE": -23.7}}, {"celsius": 250, "log10_per_second": {"r²SCAN+rVV10": -7.7, "HSE06-D3(BJ)": -9.0, "rev-vdW-DF2": -7.6, "RPBE": -13.0}, "spread_in_decades": 1.4}, {"celsius": 600, "log10_per_second": {"r²SCAN+rVV10": -4.0, "HSE06-D3(BJ)": -4.8, "rev-vdW-DF2": -4.0, "RPBE": -7.2}, "spread_in_decades": 0.8}]}, {"of": "From the adsorbed complex over saddle 1. The molecule can desorb instead, so this doesn't rank gases by how readily they react.", "rates": [{"celsius": 25, "log10_per_second": {"r²SCAN+rVV10": -15.1, "HSE06-D3(BJ)": -16.9, "rev-vdW-DF2": -14.0, "RPBE": -16.3}, "spread_in_decades": 2.9}, {"celsius": 250, "log10_per_second": {"r²SCAN+rVV10": -3.7, "HSE06-D3(BJ)": -4.8, "rev-vdW-DF2": -3.1, "RPBE": -4.4}, "spread_in_decades": 1.7}, {"celsius": 600, "log10_per_second": {"r²SCAN+rVV10": 2.3, "HSE06-D3(BJ)": 1.7, "rev-vdW-DF2": 2.7, "RPBE": null}, "spread_in_decades": 1.0}]}, {"of": "Backwards from the path's end over saddle 1.", "rates": [{"celsius": 25, "log10_per_second": {"r²SCAN+rVV10": -35.0, "HSE06-D3(BJ)": -35.7, "rev-vdW-DF2": -29.6, "RPBE": -33.8}, "spread_in_decades": 6.1}, {"celsius": 250, "log10_per_second": {"r²SCAN+rVV10": -14.8, "HSE06-D3(BJ)": -15.2, "rev-vdW-DF2": -11.7, "RPBE": -14.1}, "spread_in_decades": 3.5}, {"celsius": 600, "log10_per_second": {"r²SCAN+rVV10": -4.0, "HSE06-D3(BJ)": -4.2, "rev-vdW-DF2": -2.1, "RPBE": -3.6}, "spread_in_decades": 2.1}]}]}, "notes": ["Where two minima follow each other on the path, the saddle between them wasn't located. They can differ in conformation or in bonding.", "A separate search over sites and conformers found no product of this equation alone that lies more than 0.05 eV below this path's."], "states": {"about": "All of these are r²SCAN+rVV10's, unless a key names another method. An atom's number is its place in the cell, and a bonded neighbour is any atom within about 1.3 times the sum of the covalent radii, which at a saddle can be a mere contact. Energies count from the surface before the step, with any arriving gas far away. An imaginary wavenumber is from DFT's curvature along a direction that the optimiser's model gave, so its size is roughly a lower limit. Stiff vibrations are the harmonic ones above 1300 cm⁻¹, of the atoms around the reacting bonds alone. A slab's gap and edges are those of the whole thin slab at its k-points, surface states and underside included, so they aren't the material's own. Where a molecule has no bound empty level, its LUMO is a state of its box. The dipole is the whole cell's, and is positive where its positive end is on top. Bader's charges are from VASP's smooth valence density, in basins that critic2 found, and in tests lay up to 0.23 e from those of our DFT code (about 6% of Si's, and 10% of H's). ", "in_order": [{"state": "the surface before the step", "is": "a minimum", "lengths_Å": {"N48–H92": 3.11, "N91–H92": 1.02, "Si62–N48": 1.86}, "stiff_vibrations_per_cm": [1578, 3393, 3446, 3514, 3546], "bonded_neighbours_Å": {"N48": "Si31 1.73, Si62 1.86, Si61 1.86", "Si62": "O103 1.64, N68 1.71, N56 1.79, N48 1.86", "N91": "H93 1.02, H92 1.02, Si61 1.75", "H92": "N91 1.02"}, "bader_charges_e": {"N48": -2.25, "Si62": 3.09, "N91": -1.62, "H92": 0.42}, "gap_eV": {"r²SCAN+rVV10": 3.82, "HSE06-D3(BJ)": 4.48}, "band_edges_from_the_vacuum_eV": {"r²SCAN+rVV10": {"highest_filled": -4.7, "lowest_empty": -0.88}, "HSE06-D3(BJ)": {"highest_filled": -5.35, "lowest_empty": -0.87}}, "dipole_e_Å": 0.36}, {"state": "the arriving gas", "is": "a molecule of H₂O", "lengths_Å": {"O105–H106": 0.96}, "stiff_vibrations_per_cm": [1629, 3778, 3882], "bonded_neighbours_Å": {"O105": "H106 0.96, H107 0.96", "H106": "O105 0.96"}, "bader_charges_e": {"O105": -1.25, "H106": 0.62}, "homo_lumo_gap_eV": {"r²SCAN+rVV10": 7.19, "HSE06-D3(BJ)": 7.95}}, {"state": "the adsorbed complex", "is": "a minimum off the path, the lowest that was found with the gas whole, which may lie at another site", "energy_eV": -0.71, "lengths_Å": {"O105–H106": 0.97, "H106–N57": 2.04, "H107–N94": 2.14}, "stiff_vibrations_per_cm": [1579, 1675, 3437, 3456, 3523, 3541, 3551, 3596], "bonded_neighbours_Å": {"N57": "Si42 1.76, Si52 1.77, Si69 1.79", "N94": "H96 1.01, H95 1.02, Si63 1.74", "O105": "H106 0.97, H107 0.97", "H106": "O105 0.97", "H107": "O105 0.97"}, "bader_charges_e": {"N57": -2.28, "N94": -1.63, "O105": -1.3, "H106": 0.62, "H107": 0.63, "sum over the atoms from the gas": -0.05}, "gap_eV": {"r²SCAN+rVV10": 3.91, "HSE06-D3(BJ)": 4.66}, "dipole_e_Å": 0.15}, {"state": "the path's start", "is": "a minimum", "energy_eV": -0.21, "lengths_Å": {"Si62–O105": 3.87, "N91–H106": 1.95, "N48–H92": 3.72, "O105–H106": 0.98, "N91–H92": 1.03, "Si62–N48": 1.87}}, {"state": "saddle 1", "is": "a saddle", "energy_eV": 0.92, "lengths_Å": {"Si62–O105": 1.97, "N91–H106": 1.4, "N48–H92": 3.68, "O105–H106": 1.18, "N91–H92": 1.03, "Si62–N48": 2.03}, "angles_deg": {"H106–O105–Si62": 86, "N48–Si62–O105": 125, "O105–H106–N91": 166, "H92–N91–H106": 112, "N91–H92–N48": 29, "Si62–N48–H92": 79}, "imaginary_wavenumber_per_cm": 733, "stiff_vibrations_per_cm": [1559, 1577, 1688, 3228, 3500, 3582, 3704, 3757], "bonded_neighbours_Å": {"N48": "Si31 1.72, Si61 1.78, Si62 2.03", "Si62": "O103 1.71, O105 1.97, N68 1.72, N56 1.85, N48 2.03", "N91": "H93 1.02, H92 1.03, Si61 1.82", "H92": "N91 1.03", "O105": "H107 0.97, H106 1.18, Si62 1.97", "H106": "O105 1.18"}, "bader_charges_e": {"N48": -2.23, "Si62": 3.09, "N91": -1.62, "H92": 0.51, "O105": -1.33, "H106": 0.58, "sum over the atoms from the gas": -0.12}, "gap_eV": {"r²SCAN+rVV10": 3.62, "HSE06-D3(BJ)": 4.2}, "dipole_e_Å": 0.56}, {"state": "intermediate 1", "is": "a minimum", "energy_eV": -1.12, "lengths_Å": {"Si62–O105": 1.65, "N91–H106": 1.03, "N48–H92": 3.65, "O105–H106": 3.34, "N91–H92": 1.04, "Si62–N48": 3.16}, "bonded_neighbours_Å": {"N48": "Si61 1.67, Si31 1.69", "Si62": "O103 1.63, O105 1.65, N56 1.71, N68 1.72", "N91": "H93 1.02, H106 1.03, H92 1.04, Si61 1.88", "H92": "N91 1.04", "O105": "H107 0.96, Si62 1.65", "H106": "N91 1.03"}, "bader_charges_e": {"N48": -2.17, "Si62": 3.16, "N91": -1.51, "H92": 0.53, "O105": -1.48, "H106": 0.49, "sum over the atoms from the gas": -0.33}, "gap_eV": {"r²SCAN+rVV10": 3.54, "HSE06-D3(BJ)": 4.08}, "dipole_e_Å": 0.63}, {"state": "intermediate 2", "is": "a minimum", "energy_eV": -1.02, "lengths_Å": {"Si62–O105": 1.66, "N91–H106": 1.02, "N48–H92": 2.73, "O105–H106": 5.24, "N91–H92": 1.04, "Si62–N48": 3.29}}, {"state": "saddle 2", "is": "a saddle", "energy_eV": 0.12, "lengths_Å": {"Si62–O105": 1.66, "N91–H106": 1.01, "N48–H92": 1.48, "O105–H106": 5.07, "N91–H92": 1.22, "Si62–N48": 3.41}, "angles_deg": {"H106–O105–Si62": 47, "N48–Si62–O105": 152, "O105–H106–N91": 50, "H92–N91–H106": 120, "N91–H92–N48": 129, "Si62–N48–H92": 52}, "imaginary_wavenumber_per_cm": 1344, "stiff_vibrations_per_cm": [1378, 1504, 1914, 3447, 3490, 3569, 3789, 3809], "bonded_neighbours_Å": {"N48": "Si31 1.69, Si61 1.70", "Si62": "O103 1.65, O105 1.66, N56 1.70, N68 1.71", "N91": "H106 1.01, H93 1.02, H92 1.22, Si61 1.84", "H92": "N91 1.22, Si61 1.87", "O105": "H107 0.96, Si62 1.66", "H106": "N91 1.01"}, "bader_charges_e": {"N48": -2.12, "Si62": 3.17, "N91": -1.56, "H92": 0.52, "O105": -1.47, "H106": 0.45, "sum over the atoms from the gas": -0.37}, "gap_eV": {"r²SCAN+rVV10": 3.61, "HSE06-D3(BJ)": 4.21}, "dipole_e_Å": 0.54, "other_bonds_since_the_reactants": "Si61–H92 formed"}, {"state": "the path's end", "is": "a minimum", "energy_eV": -1.94, "lengths_Å": {"Si62–O105": 1.66, "N91–H106": 1.02, "N48–H92": 1.02, "O105–H106": 5.27, "N91–H92": 2.53, "Si62–N48": 3.36}, "stiff_vibrations_per_cm": [1592, 2957, 3435, 3476, 3494, 3499, 3816], "bonded_neighbours_Å": {"N48": "H92 1.02, Si31 1.72, Si61 1.75", "Si62": "O103 1.64, O105 1.66, N56 1.71, N68 1.71", "N91": "H106 1.02, H93 1.02, Si61 1.77", "H92": "N48 1.02", "O105": "H107 0.96, Si62 1.66", "H106": "N91 1.02"}, "bader_charges_e": {"N48": -1.99, "Si62": 3.17, "N91": -1.61, "H92": 0.46, "O105": -1.45, "H106": 0.42, "sum over the atoms from the gas": -0.4}, "gap_eV": {"r²SCAN+rVV10": 3.91, "HSE06-D3(BJ)": 4.52}, "dipole_e_Å": 0.35}]}, "structures": {"about": "Positions in Å of the reacting groups and the atoms that hold them, with the vacuum along +z. The minima and saddles are r²SCAN+rVV10's. The slab is periodic in its plane, so two bonded atoms may be printed a cell apart.", "the path's start": "Si31 7.49 3.03 9.83; N48 7.78 2.48 11.45; N56 4.73 1.27 12.20; Si61 9.41 2.77 12.26; Si62 6.43 1.74 12.52; N68 7.30 0.32 12.87; N91 8.97 3.06 13.95; H92 9.84 3.00 14.50; H93 8.63 4.01 14.05; O103 6.23 2.71 13.83; O105 8.52 0.72 15.62; H106 8.54 1.54 15.07; H107 7.90 0.92 16.33", "saddle 1": "Si31 7.51 3.01 9.84; N48 7.87 2.44 11.43; N56 4.75 1.34 12.37; Si61 9.42 2.72 12.26; Si62 6.47 1.85 12.78; N68 7.38 0.40 12.84; N91 8.92 2.86 14.01; H92 9.78 2.70 14.56; H93 8.59 3.80 14.20; O103 6.39 3.49 13.27; O105 6.75 1.70 14.72; H106 7.82 2.16 14.52; H107 6.28 2.43 15.15", "saddle 2": "Si31 7.53 3.01 9.85; N48 8.09 2.49 11.36; N56 4.52 1.15 12.36; Si61 9.62 2.76 12.06; Si62 5.80 1.12 13.49; N68 7.25 0.37 12.99; N91 8.75 2.94 13.67; H92 7.91 2.75 12.81; H93 9.00 2.20 14.32; O103 5.89 2.67 14.04; O105 5.39 0.18 14.80; H106 8.83 3.84 14.12; H107 4.65 0.51 15.31", "the path's end": "Si31 7.53 3.03 9.78; N48 8.09 2.53 11.33; N56 4.54 1.17 12.40; Si61 9.55 2.78 12.26; Si62 5.87 1.19 13.47; N68 7.28 0.36 12.94; N91 8.95 3.03 13.90; H92 7.33 2.57 12.01; H93 9.20 2.22 14.47; O103 6.22 2.75 13.82; O105 5.47 0.35 14.84; H106 9.43 3.80 14.36; H107 4.74 0.70 15.34"}, "notes_on_the_results": {"doubts": ["The path's start lies 0.49 eV above the adsorbed complex. No path up to it was converged, so a higher saddle may lie there.", "Another proposed path, which might be lower, came to nothing in DFT. It reacted in another way first."]}, "run_times": ["relaxations with the learned potential PET-MAD and D3(BJ) (104 atoms): 99 s on 8 vCPUs (AMD EPYC).", "r²SCAN+rVV10 relaxation in VASP, with the learned potential PET-MAD choosing the steps, 14 runs (104 to 107 atoms): 207 to 844 s each on 32 vCPUs (AMD EPYC, Intel Xeon).", "r²SCAN+rVV10 single point in VASP, after a rough start in RPBE, 20 runs (104 to 107 atoms): 173 to 588 s each on 32 vCPUs (AMD EPYC, Intel Xeon).", "search for the lowest product with the learned potential PET-MAD and D3(BJ), 2 runs (107 atoms): 772 to 808 s each on 16 vCPUs (AMD EPYC).", "search for the step's paths with the learned potential PET-MAD and D3(BJ) (107 atoms): 16,874 s on 16 vCPUs (AMD EPYC).", "starts for a second search with the learned potential PET-MAD and D3(BJ) (107 atoms): 387 s on 8 vCPUs (Intel Xeon).", "searches for saddles and their ends with a learned potential, and not DFT (107 atoms): 68 s on one shared H100.", "single points on a second search's paths with the learned potential PET-MAD and D3(BJ) (107 atoms): 97 s on 4 vCPUs (AMD EPYC).", "r²SCAN+rVV10 relaxation of a molecule in VASP, with the learned potential PET-MAD choosing the steps (3 atoms): 79 s on 8 vCPUs (AMD EPYC).", "r²SCAN+rVV10 single point of a molecule in VASP, after a rough start in RPBE (3 atoms): 91 s on 8 vCPUs (AMD EPYC).", "r²SCAN+rVV10 search for saddles and their ends in VASP, with the learned potential PET-MAD choosing the steps (107 atoms): 16,668 s on 32 vCPUs (AMD EPYC).", "first guesses at the step's saddles with the learned potential PET-MAD and D3(BJ) (107 atoms): 276 s on 16 vCPUs (Intel Xeon).", "relaxations with a learned potential, and not DFT (107 atoms): 36 s on one shared H100.", "checks of the proposed structures with the learned potential PET-MAD and D3(BJ) (107 atoms): 31 s on 8 vCPUs (Intel Xeon).", "rev-vdW-DF2 single point of a molecule in VASP, after a rough start in RPBE (3 atoms): 38 s on 8 vCPUs (Intel Xeon).", "RPBE single point of a molecule in VASP, after a rough start in RPBE (3 atoms): 19 s on 8 vCPUs (Intel Xeon).", "HSE06-D3(BJ) single point of a molecule in VASP, after a rough start in RPBE (3 atoms): 25 s on 8 vCPUs (Intel Xeon).", "rev-vdW-DF2 single point in VASP, after a rough start in RPBE, 6 runs (104 to 107 atoms): 113 to 161 s each on 16 vCPUs (AMD EPYC, Intel Xeon).", "RPBE single point in VASP, after a rough start in RPBE, 6 runs (104 to 107 atoms): 113 to 160 s each on 16 vCPUs (Intel Xeon).", "HSE06-D3(BJ) single point in VASP, after a rough start in RPBE, 6 runs (104 to 107 atoms): 144 to 398 s each on 32 vCPUs (AMD EPYC, Intel Xeon).", "r²SCAN+rVV10 force constants by finite differences in VASP, 6 runs (104 to 107 atoms): 2,762 to 4,803 s each on 32 vCPUs (AMD EPYC, Intel Xeon).", "r²SCAN+rVV10 force constants by finite differences in VASP (3 atoms): 425 s on 8 vCPUs (Intel Xeon)."]}